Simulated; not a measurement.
{"formula": "ScHf5N5", "space_group": "C2/m", "property": "plasma frequency and Fermi velocity", "method": {"name": "r²SCAN", "program": "The DFT code and BoltzTraP2 26.3.1", "known_error": "In our tests on 28 metals, its plasma frequencies missed the measured ones by 13% in the median and were mostly too high, most of all in the magnets Fe and FeSn, at 1.7 and 2.6 times the measured."}, "notes": ["BoltzTraP2 interpolated the bands from 1146 irreducible k-points. The sums over the Fermi surface are at 300 K, without spin–orbit coupling. The plasma frequency is Drude's, unscreened. All electrons are taken to have one mean free path λ, which isn't calculated. Correlations that make electrons heavier are left out."], "values": {"plasma_frequency_eV": 4.1, "rms_fermi_velocity_1e5_m_per_s": 4.76, "resistivity_times_mean_free_path_1e-16_ohm_m2": 16.2, "lowest_plasma_frequency_eV": 3.82, "highest_plasma_frequency_eV": 4.4, "resistivity_times_mean_free_path_along_best_axis_1e-16_ohm_m2": 14.7, "resistivity_times_mean_free_path_along_worst_axis_1e-16_ohm_m2": 17.4}, "structure": {"cell": {"a": 10.087, "b": 4.537, "c": 6.366, "beta": 108.67}, "sites": [["Sc", "2a", 0, 0, 0], ["Hf", "2c", 0, 0, 0.5], ["Hf", "4i", 0.3309, 0, 0.1636], ["Hf", "4i", 0.3312, 0, 0.6696], ["N", "2b", 0, 0.5, 0], ["N", "4i", 0.1666, 0, 0.332], ["N", "4i", 0.1693, 0, 0.8365]], "relaxed_in": "r²SCAN", "starting_structure": "a calculated one from the Alexandria database"}, "ground_state": {"method": "r²SCAN", "program": "dft", "energy_above_hull_meV_per_atom": 32, "magnetic_order": "none"}, "notes_on_the_results": {"notes": ["The plasma frequency is 4.40 eV at 9° from c, 4.07 at 9° from the normal to the bc plane and 3.82 along b, with a root mean square of 4.10.", "The resistivity times λ is 14.7 × 10⁻¹⁶ Ω m² at 13° from the normal to the ab plane, 16.8 at 13° from a and 17.4 along b, with a harmonic mean of 16.2."]}, "run_times": {"this_property": ["r²SCAN single point with band energies, 5 runs (11 atoms, 288 k-points): from 9 s (bands at 152 k-points) to 29 s (bands at 1,146 k-points) on 16 vCPUs (AMD EPYC), summing to 80 s.", "BoltzTraP2, band interpolation and Boltzmann transport, 3 runs (11 atoms, 5 bands): from 6 s (152 irreducible k-points) to 11 s (1,146 irreducible k-points) on 4 vCPUs (AMD EPYC), summing to 25 s.", "Together these used 23 vCPU-minutes."]}}